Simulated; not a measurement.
{"series": "Si on Sc's site in different crystals", "what_changes": "the host, in order of its band gap", "about": "These values are gathered from the members' own records, and the series may have further members that aren't given here. A pair of members is compared in the methods that have both. The methods disagree on it if two put it in opposite orders, each by more than any stated margin, and it's otherwise too close to tell if one is within that margin. Signs are counted likewise. A percentage is null where the mean size is within the margin. Agreement between methods doesn't show that they're right.", "quantities": [{"quantity": "the donor level, at which it stops being positive, in eV below the conduction-band bottom", "methods_and_checks": ["Each member is one guest atom in a supercell at one k-point, corrected for the cell's size, and usually by a larger cell in r²SCAN, which in narrow gaps has four. With VASP its structures were searched for in PBEsol and relaxed in r²SCAN, with rVV10 where that is named. The hybrids HSE06 and DD-RSH-CAM, in our DFT code, start mainly from those and from each other's, and r²SCAN's levels are set against HSE06's band edges, so the three aren't independent. Spin–orbit coupling is left out. Where an element has several sites, members may be on different ones. A value that isn't settled is left out, and the members' own records have further doubts. On 104 measured levels r²SCAN was 14% of the gap off on average, which passed our mark. It missed on 3d metals on a site and in Ge. On 105 measured levels HSE06 was 13% of the gap off on average, which passed our mark. It missed on 3d metals on a site, on interstitials and in Ge. On 98 measured levels DD-RSH-CAM was 16% of the gap off on average, which passed our mark. It missed on 3d metals on a site, on interstitials, in Ge, on single acceptors, on interstitial hydrogen and on 3d metals. The tests of the method as it's run here weren't blind: the calculation, and our rules for which values count, were refined after results on those cases had been seen, though nothing was fitted to them. In earlier blind tests against measurement, all three passed our mark on hydrogen and missed it on single donors, and r²SCAN passed it on 3d metals and missed it on single acceptors. A level in the gap is never negative, so the tally of signs says nothing here."], "members": [{"member": "Sc2O3 (Ia-3)", "note": "It is (+1/−1) in each method.", "r²SCAN": 0.75, "HSE06": 0.68, "DD-RSH-CAM": 1.35}, {"member": "ScAl7N8 (Cm)", "note": "It rests on a trapped carrier's orbital in r²SCAN. It isn't settled in HSE06.", "r²SCAN": 0.37, "DD-RSH-CAM": 0.16}], "agreement": {"margin": 0.05, "all methods": {"on_each_member's_sign": {"agree": 2, "disagree": 0}, "on_each_pair's_order": {"agree": 1, "disagree": 0}}, "DD-RSH-CAM against r²SCAN": {"on_each_member's_sign": {"agree": 2, "disagree": 0}, "on_each_pair's_order": {"agree": 1, "disagree": 0}, "mean_difference": 0.195, "mean_absolute_difference_as_percent_of_the_mean_size": 72.3, "mean_absolute_difference_in_changes_between_members_as_percent_of_their_mean_size": 213.2}}}, {"quantity": "formation energy from the elements at 0 K, with the Fermi level in mid-gap, in eV", "methods_and_checks": ["The guest comes from its element at 0 K, and any atom that it replaces returns to its own, so no compound limits their chemical potentials. The Fermi level is in the middle of HSE06's gap, and each method has its own lowest charge there. The elements have r²SCAN's structures and magnetic orders in each method, but for weak moments and moves worth under 0.05 eV, and any change that r²SCAN found in a larger supercell is added in each. Unless it's noted otherwise, the r²SCAN and rev-vdW-DF2 values are VASP's, shifted by our DFT code's difference from it on single points in r²SCAN. The HSE06 value comes from the same code and supercells as its levels, with no dispersion forces. The rev-vdW-DF2 value comes from single points in VASP on r²SCAN's structures and spins, at each charge within 0.5 eV of the lowest in r²SCAN. HSE06's and rev-vdW-DF2's formation energies haven't been checked against measurements."], "members": [{"member": "Sc2O3 (Ia-3)", "note": "HSE06's value rests on elemental Sc, and a hybrid is poorly suited to a metal with partly filled d bands.", "r²SCAN": 3.29, "HSE06": 3.22, "rev-vdW-DF2": 3.32}, {"member": "ScAl7N8 (Cm)", "note": "HSE06's value rests on elemental Sc, and a hybrid is poorly suited to a metal with partly filled d bands.", "r²SCAN": 0.0, "HSE06": 0.07, "rev-vdW-DF2": -0.01}], "agreement": {"margin": 0.1, "all methods": {"on_each_member's_sign": {"agree": 1, "disagree": 0, "too_close_to_tell": 1}, "on_each_pair's_order": {"agree": 1, "disagree": 0}}, "HSE06 against r²SCAN": {"on_each_member's_sign": {"agree": 1, "disagree": 0, "too_close_to_tell": 1}, "on_each_pair's_order": {"agree": 1, "disagree": 0}, "mean_difference": 0.0, "mean_absolute_difference_as_percent_of_the_mean_size": 4.3, "mean_absolute_difference_in_changes_between_members_as_percent_of_their_mean_size": 4.3}, "rev-vdW-DF2 against r²SCAN": {"on_each_member's_sign": {"agree": 1, "disagree": 0, "too_close_to_tell": 1}, "on_each_pair's_order": {"agree": 1, "disagree": 0}, "mean_difference": 0.01, "mean_absolute_difference_as_percent_of_the_mean_size": 1.2, "mean_absolute_difference_in_changes_between_members_as_percent_of_their_mean_size": 1.2}}}]}